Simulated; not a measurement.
{"formula": "Np3O8F2", "space_group": "P-1", "property": "one free layer's structure and bands, and the energy to peel it off the crystal", "method": {"name": "r²SCAN+rVV10, with HSE06 for the gap that is marked so", "program": "dft", "known_error": "Layers with moments or a Hubbard U are all but untested against measurement, and in our tests of r²SCAN+rVV10 on others its exfoliation energies lay within the wide scatter of measurements for three crystals and 35% under the one measurement for a fourth, the gaps of 11 monolayers were on average a fifth narrower than tunnelling spectra give on a substrate (which itself narrows them), and the ionisation energies of three dichalcogenides were within 0.15 eV of the usual values on a substrate, so that with the narrow gaps their affinities came out 0.4 to 0.6 eV too large, while wide-gap BN's ionisation energy was 1.5 eV too small. Those tests were all without HSE06."}, "notes": ["Here k is in the reciprocal vectors of the layer's cell.", "The f electrons may fill other orbitals in each run in HSE06 or with spin–orbit coupling, which isn't checked, so those gaps are less sure.", "The layer's other figures leave out spin–orbit coupling.", "The free layer keeps the order of spins that it has within the crystal, and no other was tried.", "The shortest contact between the crystal's layers is O–F.", "The layer was relaxed with about 14 Å of vacuum between its images, keeping its symmetry, and wasn't tested for distortions or unstable vibrations. Its cell is converged to about 0.3% by its stress, with any steps made between relaxations in fixed cells.", "The space group and the ground state are the bulk crystal's, as are the sizes of the errors in the later notes, though their warnings about the method hold for the layer too.", "The remaining notes are on the crystal's structure and ground state.", "A partly filled 5f shell has several states in r²SCAN, and a calculation can end in one that is up to 0.1 eV per atom above the lowest, with another gap and another ranking of the magnetic orders.", "The ground state's moments on neptunium are the spins alone, without the orbital moments that spin–orbit coupling brings. The real moments on neptunium, and their order, may be quite different, or they may vanish.", "r²SCAN puts the filled 5f levels of neptunium too high and the empty ones too low, so the real gap may be much wider than r²SCAN's, as it was by 1.5 to 2 eV in our tests of three dioxides.", "With spin–orbit coupling a gap in r²SCAN+rVV10 is usually too narrow, so it needn't be nearer the real one than the gap without.", "r²SCAN+rVV10 can choose the wrong magnetic order, or give one to a crystal that really has none."], "caution": "Some of these results are doubtful; see the notes after them.", "structure": {"free_layer": {"layer_group_in_its_standard_setting": "p-1", "cell": {"a": 6.311, "b": 6.267, "gamma": 111.39}, "columns": ["element", "x", "y", "height_Å", "moment_within_its_sphere_μB"], "atoms": [["Np", 0.3949, 0.6081, -1.262, -0.8], ["Np", 0.0, 0.0, 0.0, 0.98], ["Np", 0.6051, 0.3919, 1.262, -0.8], ["O", 0.4086, 0.5898, -2.996, 0.04], ["O", 0.7278, 0.8871, -1.129, -0.02], ["O", 0.1108, 0.2776, -1.097, -0.02], ["O", 0.6088, 0.3839, -0.575, 0.04], ["O", 0.3912, 0.6161, 0.575, 0.04], ["O", 0.8892, 0.7224, 1.097, -0.02], ["O", 0.2722, 0.1129, 1.129, -0.02], ["O", 0.5914, 0.4102, 2.996, 0.04], ["F", 0.1823, 0.8272, -1.329, 0.0], ["F", 0.8177, 0.1729, 1.329, 0.0]], "relaxed_in": "r²SCAN+rVV10"}, "bulk_crystal": {"cell": {"a": 6.185, "b": 6.271, "c": 6.019, "alpha": 89.81, "beta": 74.62, "gamma": 68.79}, "sites": [["Np", "1a", 0, 0, 0], ["Np", "2i", 0.3326, 0.409, 0.2205], ["O", "2i", 0.0487, 0.729, 0.1632], ["O", "2i", 0.2395, 0.4776, 0.522], ["O", "2i", 0.3269, 0.8515, 0.7763], ["O", "2i", 0.4399, 0.3531, 0.9048], ["F", "2i", 0.1683, 0.1422, 0.2253]], "relaxed_in": "r²SCAN+rVV10", "starting_structure": "a calculated one from the Alexandria database"}}, "values": {"exfoliation_energy_meV_per_Å2": 16.3, "exfoliation_energy_meV_per_atom": 45, "layer_band_gap_eV": 1.29, "layer_gap_is_direct": null, "layer_least_direct_gap_within_one_spin_eV": 1.31, "layer_least_direct_gap_at": "Γ", "layer_band_gap_hse06_eV": 3.45, "layer_band_gap_with_spin_orbit_eV": 0.9, "layer_ionisation_energy_eV": 7.72, "layer_electron_affinity_eV": 6.43, "layer_magnetic_order": "ferrimagnetic", "layer_net_moment_μB_per_formula_unit": 1.0, "layer_thickness_between_outermost_nuclei_Å": 5.99, "layer_strain_when_freed_percent": {"least": -0.2, "greatest": 2.1}, "layer_spacing_in_the_crystal_Å": 5.77, "shortest_contact_between_layers_Å": 2.83}, "ground_state": {"method": "r²SCAN+rVV10", "program": "dft", "energy_above_hull_meV_per_atom": 73, "magnetic_order": "ferrimagnetic", "kind_of_order_is_decided_in_this_method": false}, "notes_on_the_results": {"notes": ["The layer's gap comes out indirect, with its valence top at k = (0.5, −0.5) and its conduction bottom at Γ, but by under 0.1 eV, too little for the method to settle.", "In HSE06, by the DFT code, at the same positions and without spin–orbit coupling, the layer's gap is 3.45 eV. The crystal's gap in HSE06 is 3.37 eV.", "In the DFT code's r²SCAN+rVV10, the layer's gap is 0.90 eV with spin–orbit coupling and 1.29 eV without. The run with the coupling was started with the spins along the layer's normal.", "The layer keeps about the crystal's gap, which suggests that its f electrons fill the same orbitals. If they don't, the exfoliation energy may be far off.", "The remaining notes are on the crystal's structure and ground state.", "The crystal's relaxation moved far from the starting structure.", "The magnetic order is undecided, since the lowest states are too close to rank with confidence."]}, "run_times": {"this_property": ["r²SCAN+rVV10 single point, 13 runs (13 atoms, spin-polarised): from 22 s (80 k-points) to 71 s (16 k-points, cell with vacuum) on 16 vCPUs, summing to 9.7 min.", "r²SCAN+rVV10 relaxation in a fixed cell, 8 runs (13 atoms, 16 k-points, spin-polarised, cell with vacuum): from 96 s (3 steps) to 9.4 min (17 steps) on 16 vCPUs, summing to 30 min.", "r²SCAN+rVV10 single point with band energies, 5 runs (13 atoms, spin-polarised, cell with vacuum): from 49 s (12 k-points, bands at 16 k-points) to 97 s (16 k-points, bands at 73 k-points) on 16 vCPUs (Intel Xeon), summing to 6.5 min.", "HSE06 single point with band energies, 2 runs (13 atoms, 12 k-points, bands at 5 k-points, spin-polarised, cell with vacuum): 3.8 to 4.2 min each on 32 vCPUs (AMD EPYC).", "HSE06 single point with band energies, 2 runs (13 atoms, 36 k-points, bands at 4 k-points, spin-polarised): 2.7 to 5.5 min each on 16 vCPUs (Intel Xeon).", "PBEsol+U single point, 4 runs (13 atoms, spin-polarised): from 7 s (12 k-points) to 19 s (6 k-points, cell with vacuum) on 4 vCPUs (AMD EPYC), summing to 48 s.", "PBEsol+U search for the lowest filling of the orbitals, 2 runs (13 atoms, spin-polarised, light settings): 26 s (12 k-points) and 44 s (6 k-points, cell with vacuum) on 4 vCPUs (AMD EPYC).", "r²SCAN+rVV10+SOC single point with band energies, 2 runs (13 atoms, 12 k-points, cell with vacuum): 3.8 min (bands at 16 k-points) and 10 min (with a search for the band edges over many further k-points) on 16 vCPUs (Intel Xeon).", "Together these used 23 vCPU-hours."]}}